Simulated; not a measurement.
{"formula": "In2P2S6", "space_group": "Pc", "property": "point defect", "of": {"defect": "S vacancy", "site_is_one_of": [["S", "2a", 0.1384, 0.1018, 0.3597], ["S", "2a", 0.2904, 0.525, 0.7611], ["S", "2a", 0.4508, 0.0169, 0.2182], ["S", "2a", 0.6453, 0.1847, 0.0209], ["S", "2a", 0.857, 0.2467, 0.5403], ["S", "2a", 0.9518, 0.3423, 0.8627]]}, "method": {"name": "r²SCAN+rVV10 supercell at one k-point, searched from several starting structures in PBEsol, corrected for its size, and set against HSE06's band edges", "program": "VASP 6.6.1, with our DFT code for the band edges and the permittivity, and pydefect 0.10.1 for the correction", "known_error": "Seven anion vacancies' levels were 0.6 eV from measured ones on average; formation energies were 0.5 eV off for Schottky and Frenkel pairs, nearly all in halides, and a like calculation of neutral oxygen vacancies was 0.8 eV off."}, "notes": ["Charges from +4 to −2 were calculated, in a supercell of 60 atoms whose images lie 10.0 Å apart. There, at one mean-value k-point, away from Γ, VASP relaxed 15 defect structures with PBEsol, and then, with r²SCAN+rVV10, the best at each charge that the defect held. A relaxation stops, often at its first step in the second functional, once it is predicted to gain under 4 meV more in the first or 8 meV in the second, and that gain is counted. One that runs out of steps may have up to 50 meV left. The size correction (after Kumagai and Oba) uses a static permittivity of 12.0 to 18.5 by axis. Of the six sites that S has, only three were calculated.", "Only the nearest neighbours are listed, so longer bonds may be left out."], "caution": "Some of these results are doubtful; see the notes after them.", "values": {"stable_charges": null, "transition_levels": null, "formation_energy_with_fermi_level_at_valence_band_top_eV": null, "formation_energy_with_fermi_level_in_mid_gap_eV": null}, "structure": {"cell": {"a": 6.404, "b": 7.716, "c": 11.574, "beta": 123.32}, "sites": [["In", "2a", 0, 0.0576, 0], ["In", "2a", 0.4236, 0.4193, 0.5486], ["P", "2a", 0.1003, 0.3135, 0.7434], ["P", "2a", 0.3505, 0.0818, 0.844], ["S", "2a", 0.1384, 0.1018, 0.3597], ["S", "2a", 0.2904, 0.525, 0.7611], ["S", "2a", 0.4508, 0.0169, 0.2182], ["S", "2a", 0.6453, 0.1847, 0.0209], ["S", "2a", 0.857, 0.2467, 0.5403], ["S", "2a", 0.9518, 0.3423, 0.8627]], "relaxed_in": "r²SCAN+rVV10", "starting_structure": "a calculated one from the Alexandria database"}, "ground_state": {"method": "r²SCAN+rVV10", "program": "our DFT code", "energy_above_hull_meV_per_atom": 135, "magnetic_order": "none"}, "notes_on_the_results": {"notes": ["The band edges are HSE06's, by our DFT code, 1.3 eV apart. Aligned by the mean electrostatic potential, HSE06's valence-band top lies 0.19 eV below r²SCAN+rVV10's, and its conduction-band bottom 0.21 eV above r²SCAN+rVV10's, whose gap is 0.86 eV with the supercell's settings. Unless it is said below, a deep level stays put while those edges move, so its depth changes by that edge's shift.", "The defect's levels aren't settled, since at a charge of +4 and +3 the whole cell rearranged. Started from the same rearrangement, the perfect supercell gains nothing that matters in PBEsol, so the rearrangement is the defect's own, and reaches too far for this cell.", "The study goes on without counting those runs of the defect, so none of the numbers below is settled. That leaves no calculated state at a charge of +4 and +3, though one there may be stable. It may lie far lower, so any formation energy below may be far too high, and any charge beyond those that were calculated is a guess. As the Fermi level rises through the gap, the defect's charge goes from +2 to 0, then −1, then −2. (+2/0) lies 0.16 eV above the valence-band top and 1.10 eV below the conduction-band bottom. It takes more than one electron at once (negative U), and there the charge +1 lies 0.15 eV higher. (0/−1) isn't settled: it comes out 0.32 eV above the valence-band top and 0.95 eV below the conduction-band bottom, but would move towards the trapped hole's level by as much as that one is too deep. The crossing (0/−2) doesn't depend on that, and lies 0.51 eV above the valence-band top. (−1/−2) lies 0.69 eV above the valence-band top and 0.57 eV below the conduction-band bottom: its hole traps itself on a single In (one with 4 S neighbours). That comes from the closed shell's own orbital, counted from the band edge, which avoids the self-interaction that spreads such a carrier. This level moves with that edge, so HSE06's shift is no part of its depth. In our tests a carrier that spreads this far over its neighbours came out 0.2 to 0.3 eV too deep in a cell of the usual size.", "At a charge of +2, one In atom nearby moves 1.2 Å, and then has 5 S at 2.52 to 3.05 Å. At a charge of 0, its nearest P (at first 2.03 Å away) moves about 0.1 Å inwards. At a charge of −2, its nearest P (at first 2.03 Å away) moves by under 0.05 Å on average. At a charge of −1 the defect has the trapped hole. 41% of its orbital is on one In, with 21% in all on three S nearby. The In's 4 bonds to S, of 2.96 to 3.13 Å, shorten by between 0.20 and 0.23 Å. The In moves 0.35 Å relative to those neighbours.", "Formation energy, not settled: 0.25 eV with the Fermi level in mid-gap (0.24 eV at the valence-band top and −0.95 eV at the conduction-band bottom), under the conditions of growth that favour the defect most, with a chemical potential, counted from the element at 0 K, of −0.51 eV for S, in equilibrium with elemental P, solid In₂S₃ from the Materials Project and solid In₄(P₂S₆)₃ from the Materials Project. Where the energy is below zero, the defect would form until it had moved the Fermi level. These energies put the crystal 135 meV per atom above its competing phases of other formulas, so it is taken as level with them, which narrows the chemical potentials' range or fixes them.", "At a charge of −1 the defect can capture an electron from the conduction-band bottom, which frees 0.57 eV. Its luminescence isn't settled, since its levels aren't, so these numbers are only for information. The atoms then move, by 5.1 amu^½ Å in mass-weighted distance, and give 0.47 eV to phonons, so the emission peaks at 0.10 eV. Of that relaxation, 0.15 eV is the correction for the cell's size, mostly for the ions' polarisation beyond it. The motion and its forces are only those within the cell. By the forces that set off that motion, the phonons' mean energy is 25 meV, and so the Huang–Rhys factor is 18. That makes the band 0.26 eV wide at half its height in the cold, and 0.38 eV at 300 K. The two states' parabolas cross 0.01 eV up, which is the classical barrier to capture without light. Any error in HSE06's gap passes into these energies.", "At a charge of +4, +3 and 0 at least one starting structure didn't settle, or rearranged the whole cell, and is left out. It didn't settle on every site, so a lower one may have been missed. That near the valence-band top, and at so high a charge, (+2/0) may not lie in the gap at all, given the error of the correction for the cell's size. Not every starting structure settled in the search for a distortion that traps a hole at a charge of −2, so a lower state at a charge of −1 may have been missed.", "These further numbers aren't settled. States at a charge of +4 and +3 aren't counted, since the whole cell rearranged. If they are counted, then by r²SCAN+rVV10's own states, at +4, +3, +2, +1, 0, −1 and −2, without the trapped one, the uncounted state at a charge of +4 misses being stable by 0.20 eV, and the uncounted state at a charge of +3 misses being stable by 0.03 eV.", "The remaining notes are on the crystal's structure and ground state.", "At its size, the gap in r²SCAN+rVV10 is typically 20 to 40% too narrow, by our tests, and can be under half the real one."]}, "run_times": {"this_property": ["Our DFT code, r²SCAN single point (20 atoms, 24 k-points): 13 s on 4 vCPUs (AMD EPYC).", "Our DFT code, r²SCAN single point (20 atoms, 80 k-points): 11 s on 16 vCPUs (AMD EPYC).", "Our DFT code, r²SCAN single point with band energies, 3 runs (20 atoms, 54 k-points): from 8 s (bands at 4 k-points) to 31 s (bands at 114 k-points) on 16 vCPUs (AMD EPYC), summing to 55 s.", "Our DFT code, HSE06 single point with band energies (20 atoms, 36 k-points, bands at 3 k-points): 3.7 min on 32 vCPUs (Intel Xeon).", "Our DFT code, r²SCAN DFPT Γ-point phonons, permittivity and Born charges with their ground state (20 atoms, 54 k-points, further k-points of its own for the field's response): 5.3 min on 16 vCPUs (Intel Xeon).", "pydefect, finite-size charge corrections, 28 runs: 1 to 4 s each on 4 vCPUs, summing to 64 s.", "Its runs, timed or not, include those on the perfect crystal, and any on an element, but not those behind its hull of competing phases."]}}